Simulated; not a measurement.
{"formula": "YMgCo4", "space_group": "F-43m", "property": "relaxed structure and formation energy", "method": {"name": "r²SCAN", "program": "dft", "known_error": "On magnetic metals in our tests, it missed measured formation enthalpies by 0.08 eV per atom and volumes by 2% on average. Its competing phases and elements may have used any of our builds. Put on one zero, their energies agreed within 0.13 meV per atom in nine of ten, but about one magnetic run in fifty ended in another state."}, "notes": ["A learned potential took the relaxation's first steps, and DFT finished it. No distortion of lower symmetry was looked for, except any that an order of spins or orbitals brings, so the crystal may be unstable against one.", "The hull is built from a list of measured and predicted phases of these elements, in the same method. Most of those were relaxed by a learned potential and then loosely by DFT, which in a few left the potential's cell as it was.", "In our tests the cohesive energies of 22 transition metals missed by 0.4 eV per atom on average, and a compound carries its elements' errors in proportion.", "The states at the Fermi level are averaged over about 0.1 eV.", "The formation energy is relative to hcp Y (ferromagnetic in r²SCAN, unlike the real metal; the moments lower that metal by about 40 meV per Y atom), hcp Mg and ferromagnetic fcc Co (lower in r²SCAN than its usual form).", "Our list of phases has no other structure of this formula, so none was compared.", "r²SCAN puts the magnetic metals Cr, Fe and Co too low in energy beside many of their compounds, so one that has been made can seem unstable, most of all where that element is among its competing phases. In our tests, the formation energies of CoSb, Co₂P, Zr₂Co, HfCo₂, FeGe, FeSi and Cr₃Si lay about 0.1 to 0.2 eV per atom above measured ones, but those of Pt's alloys with Cr or Fe (CrPt₃, FePt, FePt₃ and Fe₃Pt) lay about as far below.", "r²SCAN can give a metal moments that are too large, or that the real one lacks, and can choose the wrong order."], "structure": {"cell": {"a": 7.02}, "sites": [["Y", "4a", 0, 0, 0], ["Mg", "4c", 0.25, 0.25, 0.25], ["Co", "16e", 0.6251, 0.6251, 0.6251]], "relaxed_in": "r²SCAN", "before_relaxation": {"source": "a calculated one from the Open Quantum Materials Database", "space_group": "F-43m", "cell": {"a": 7.004}, "sites": [["Y", "4a", 0, 0, 0], ["Mg", "4c", 0.25, 0.25, 0.25], ["Co", "16e", 0.6242, 0.6242, 0.6242]]}}, "values": {"formation_energy_eV_per_atom": -0.067, "energy_above_hull_meV_per_atom": 24, "cohesive_energy_eV_per_atom": 4.19, "band_gap_eV": 0.0, "states_at_fermi_level_per_eV_per_atom": 1.08, "unenhanced_sommerfeld_coefficient_mJ_per_K2_per_mol_of_atoms": 2.53, "density_g_per_cm3": 6.7, "volume_Å3_per_atom": 14.41, "magnetic_order": "ferromagnetic", "kind_of_order_is_decided_in_this_method": true, "net_moment_μB_per_formula_unit": 5.57, "dimensions_of_bonding": 3, "is_polar": false, "nearest_neighbours_Å": {"Co–Co": 2.48, "Mg–Co": 2.91, "Y–Co": 2.91}, "neighbours": {"Y": "12 Co at 2.91 Å and 4 Mg at 3.04 Å", "Mg": "12 Co at 2.91 Å and 4 Y at 3.04 Å", "Co": "6 Co at 2.48 Å, 3 Y at 2.91 Å and 3 Mg at 2.91 Å [icosahedron]"}, "lowest_mixture_of_other_formulas": [{"formula": "Y3Co8", "space_group": "Im-3m", "share_of_atoms": 0.513, "formation_energy_eV_per_atom": -0.14, "structure_is_by_analogy": true}, {"formula": "YCo11", "space_group": "I4_1/amd", "share_of_atoms": 0.32, "formation_energy_eV_per_atom": -0.06, "structure_is_from": "our own calculations"}, {"formula": "Mg", "share_of_atoms": 0.167}], "energy_above_that_mixture_meV_per_atom": 24}, "notes_on_the_results": {"notes": ["The relaxed crystal is itself among the listed phases, one built by analogy with a form of TbMgCo₄."]}, "run_times": {"relaxation_and_ground_state": ["The learned potential PET-OMat, first guess at the structure, which DFT may not use (6 atoms): 9 s on 4 vCPUs (AMD EPYC).", "r²SCAN single point, 12 runs: from 5 s (6 atoms, 7×7×7 k-mesh, light settings) to 38 s (12 atoms, 216 k-points, spin-polarised, light settings) on 4 vCPUs (AMD EPYC), summing to 3.9 min.", "r²SCAN single point, 2 runs (12 atoms, spin-polarised): 16 s (500 k-points) and 17 s (490 k-points) on 16 vCPUs (AMD EPYC).", "r²SCAN relaxation (6 atoms, 432 k-points, spin-polarised, 7 steps): 19 s on 4 vCPUs (AMD EPYC).", "r²SCAN relaxation, 3 runs (12 atoms, spin-polarised): from 17 s (256 k-points, 6 steps) to 43 s (216 k-points, 9 steps) on 16 vCPUs (AMD EPYC), summing to 85 s.", "r²SCAN single point with band energies (6 atoms, 1,024 k-points, bands at 96 k-points, spin-polarised): 25 s on 4 vCPUs (AMD EPYC).", "Together these used 50 vCPU-minutes."]}}